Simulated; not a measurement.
{"formula": "ZrWMo14", "space_group": "Cmmm", "property": "relaxed structure and formation energy", "method": {"name": "r²SCAN", "program": "dft", "known_error": "On alloys and other crystals with few anions or none in our tests, it missed measured formation enthalpies by 0.05 eV per atom and volumes by 1.5% on average. Its competing phases and elements may have used any of our builds. Put on one zero, their energies agreed within 0.13 meV per atom in nine of ten, but about one magnetic run in fifty ended in another state."}, "notes": ["A learned potential took the relaxation's first steps, and DFT finished it. No distortion of lower symmetry was looked for, except any that an order of spins or orbitals brings, so the crystal may be unstable against one.", "The values with spin–orbit coupling rest on a further run, with no atom moved. All the others leave it out.", "The hull is built from a list of measured and predicted phases of these elements, in the same method. Most of those were relaxed by a learned potential and then loosely by DFT, which in a few left the potential's cell as it was.", "In our tests the cohesive energies of 22 transition metals missed by 0.4 eV per atom on average, and a compound carries its elements' errors in proportion.", "The states at the Fermi level are averaged over about 0.1 eV.", "A label such as Mo1 counts that element's sites, in the structure's order.", "The formation energy is relative to ω-Zr (lower in r²SCAN than its usual form), bcc W and bcc Mo.", "Our list of phases has no other structure of this formula, so none was compared."], "structure": {"cell": {"a": 6.34, "b": 8.972, "c": 8.969}, "sites": [["Zr", "2a", 0, 0, 0], ["W", "2b", 0.5, 0, 0], ["Mo", "2c", 0.5, 0, 0.5], ["Mo", "2d", 0, 0, 0.5], ["Mo", "4e", 0.25, 0.25, 0], ["Mo", "4f", 0.25, 0.25, 0.5], ["Mo", "8n", 0, 0.2509, 0.2521], ["Mo", "8o", 0.2529, 0, 0.2558]], "relaxed_in": "r²SCAN", "before_relaxation": {"source": "a calculated one from the Alexandria database", "space_group": "Cmmm", "cell": {"a": 6.365, "b": 9.01, "c": 9.004}, "sites": [["Zr", "2a", 0, 0, 0], ["W", "2b", 0.5, 0, 0], ["Mo", "2c", 0.5, 0, 0.5], ["Mo", "2d", 0, 0, 0.5], ["Mo", "4e", 0.25, 0.25, 0], ["Mo", "4f", 0.25, 0.25, 0.5], ["Mo", "8n", 0, 0.251, 0.2521], ["Mo", "8o", 0.2527, 0, 0.2555]]}}, "values": {"formation_energy_eV_per_atom": -0.006, "energy_above_hull_meV_per_atom": 19, "cohesive_energy_eV_per_atom": 5.79, "band_gap_eV": 0.0, "states_at_fermi_level_per_eV_per_atom": 0.49, "unenhanced_sommerfeld_coefficient_mJ_per_K2_per_mol_of_atoms": 1.15, "density_g_per_cm3": 10.53, "volume_Å3_per_atom": 15.94, "magnetic_order": "none", "formation_energy_with_spin_orbit_eV_per_atom": -0.005, "band_gap_with_spin_orbit_eV": 0.0, "states_at_fermi_level_with_spin_orbit_per_eV_per_atom": 0.48, "dimensions_of_bonding": 3, "is_polar": false, "nearest_neighbours_Å": {"Mo–Mo": 2.69, "W–Mo": 2.75, "Zr–Mo": 2.75}, "neighbours": {"Zr": "12 Mo (4 at 2.75, 4 at 2.80 and 4 at 3.19 Å) and 2 W at 3.17 Å", "W": "12 Mo (4 at 2.75, 4 at 2.78 and 4 at 3.18 Å) and 2 Zr at 3.17 Å", "Mo1, Mo2 and Mo4": "14 Mo (8 at 2.69 to 2.75 and 6 at 3.14 to 3.17 Å)", "Mo3": "2 Zr at 2.75 Å, 2 W at 2.75 Å and 10 Mo (4 at 2.76, 2 at 3.17 and 4 at 3.21 Å)", "Mo5": "12 Mo (8 at 2.73 to 2.76 and 4 at 3.15 to 3.17 Å), 1 W at 3.18 Å and 1 Zr at 3.19 Å", "Mo6": "12 Mo (6 at 2.69 to 2.76 and 6 at 3.13 to 3.21 Å), 1 W at 2.78 Å and 1 Zr at 2.80 Å"}, "lowest_mixture_of_other_formulas": [{"formula": "Mo", "share_of_atoms": 0.688}, {"formula": "ZrMo2", "space_group": "Fd-3m", "share_of_atoms": 0.188, "formation_energy_eV_per_atom": -0.13, "structure_is_from": "the Materials Project"}, {"formula": "WMo", "space_group": "Pm-3m", "share_of_atoms": 0.125, "formation_energy_eV_per_atom": -0.008, "structure_is_from": "OQMD"}], "energy_above_that_mixture_meV_per_atom": 19}, "notes_on_the_results": {"notes": ["No lower state came from starting with parallel spins."]}, "run_times": {"relaxation_and_ground_state": ["The learned potential PET-MAD, first guess at the structure, which DFT may not use (16 atoms): 11 s on 4 vCPUs (AMD EPYC).", "r²SCAN single point, 2 runs (16 atoms): 20 s (144 k-points, light settings) and 21 s (32 k-points, spin-polarised) on 4 vCPUs.", "r²SCAN single point, 3 runs (16 atoms): from 10 s (144 k-points, spin-polarised, light settings) to 27 s (864 k-points) on 16 vCPUs (AMD EPYC), summing to 49 s.", "r²SCAN relaxation, 2 runs (16 atoms): 12 s (144 k-points, 6 steps) and 36 s (864 k-points, 4 steps) on 16 vCPUs (AMD EPYC).", "r²SCAN single point with band energies (16 atoms, 180 k-points, bands at 154 k-points): 20 s on 16 vCPUs (AMD EPYC).", "r²SCAN single point with density of states (16 atoms, 108 k-points, 864-point k-mesh for the density of states): 20 s on 16 vCPUs (AMD EPYC).", "r²SCAN+SOC single point with density of states (16 atoms, 108 k-points, 864-point k-mesh for the density of states): 49 s on 16 vCPUs (AMD EPYC).", "Together these used 53 vCPU-minutes."]}}